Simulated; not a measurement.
{"series": "AlN with 12 Sr on cation sites and 12 X on cation sites, in a cell of 48 formula units, stress-free", "what_changes": "the element X", "about": "These values are gathered from the members' own records, and the series may have further members that aren't given here. A pair of members is compared in the methods that have both. The methods disagree on it if two put it in opposite orders, each by more than any stated margin, and it's otherwise too close to tell if one is within that margin. Signs are counted likewise. A percentage is null where the mean size is within the margin. Agreement between methods doesn't show that they're right.", "quantities": [{"quantity": "the wurtzite phase's gap, in eV", "methods_and_checks": ["DFT, from structures that the learned potential PET-MAD proposed. Each semilocal functional has its own relaxations, and any other method is a single point on those of r²SCAN+rVV10. The gap counts a defect's level. The nearest checks against measurements follow. The HSE06 gap, against AlScN, AlBN, AlYN and ZnMgO films: 12% off on 13 values (mark 10%); the changes are 39% off; 7 of 8 go the right way. This missed our marks."], "members": [{"member": "Ti", "r²SCAN+rVV10": 1.51, "r²SCAN": 1.52, "PBEsol": 1.26, "LDA": 1.22, "HSE06": 2.35}, {"member": "Zr", "r²SCAN+rVV10": 1.62, "r²SCAN": 1.65, "PBEsol": 1.31, "LDA": 1.26, "HSE06": 2.31}, {"member": "Hf", "r²SCAN+rVV10": 1.77, "r²SCAN": 1.81, "PBEsol": 1.44, "LDA": 1.4, "HSE06": 2.47}, {"member": "Si", "note": "No value, as the wurtzite phase had 1 of its 24 columns turn over."}, {"member": "Ge", "r²SCAN+rVV10": 1.2, "r²SCAN": 1.21, "PBEsol": 0.81, "LDA": 0.96, "HSE06": 1.99}, {"member": "Sn", "r²SCAN+rVV10": 0.31, "r²SCAN": 0.32, "PBEsol": 0.04, "LDA": 0.09, "HSE06": 1.02}], "agreement": {"margin": 0.03, "all methods": {"on_each_member's_sign": {"agree": 5, "disagree": 0}, "on_each_pair's_order": {"agree": 9, "disagree": 1}}, "r²SCAN against r²SCAN+rVV10": {"on_each_member's_sign": {"agree": 5, "disagree": 0}, "on_each_pair's_order": {"agree": 10, "disagree": 0}, "mean_difference": 0.02, "mean_absolute_difference_as_percent_of_the_mean_size": 1.6, "mean_absolute_difference_in_changes_between_members_as_percent_of_their_mean_size": 2.4}, "PBEsol against r²SCAN+rVV10": {"on_each_member's_sign": {"agree": 5, "disagree": 0}, "on_each_pair's_order": {"agree": 10, "disagree": 0}, "mean_difference": -0.31, "mean_absolute_difference_as_percent_of_the_mean_size": 24.2, "mean_absolute_difference_in_changes_between_members_as_percent_of_their_mean_size": 10.2}, "LDA against r²SCAN+rVV10": {"on_each_member's_sign": {"agree": 5, "disagree": 0}, "on_each_pair's_order": {"agree": 10, "disagree": 0}, "mean_difference": -0.296, "mean_absolute_difference_as_percent_of_the_mean_size": 23.1, "mean_absolute_difference_in_changes_between_members_as_percent_of_their_mean_size": 12.6}, "HSE06 against r²SCAN+rVV10": {"on_each_member's_sign": {"agree": 5, "disagree": 0}, "on_each_pair's_order": {"agree": 9, "disagree": 1}, "mean_difference": 0.746, "mean_absolute_difference_as_percent_of_the_mean_size": 58.2, "mean_absolute_difference_in_changes_between_members_as_percent_of_their_mean_size": 11.7}}}, {"quantity": "the barrier to uniform reversal by the layered hexagonal structure, in meV per formula unit", "methods_and_checks": ["DFT, from structures that the learned potential PET-MAD proposed. Each semilocal functional has its own relaxations, and any other method is a single point on those of r²SCAN+rVV10. A barrier is its top over the starting state, so it leaves out the larger climb from any lower structure on the way. Barriers have no measured values. The nearest checks against measurements follow, for r²SCAN+rVV10. The steepest slope of a uniform reversal's energy against its polarisation, in stress-free cells, against alloy films' coercive fields: 4.0 times as large on 9 values (mark 50%). This missed our marks. In clamped AlScN it's 6 times. Films switch by nuclei and moving walls. That slope's relative changes, against those of coercive fields: the changes are 39% off; 12 of 14 go the right way. This met our marks."], "members": [{"member": "Ti", "note": "No value, as the reversed state had 1 of its 24 columns turn back."}, {"member": "Zr", "note": "Its own record lists a doubt. In r²SCAN, the reversed state of the route by the layered hexagonal structure had 1 of its 24 columns turn back.", "r²SCAN+rVV10": 191.0, "PBEsol": 154.2, "LDA": 150.1, "HSE06": 183.0}, {"member": "Hf", "note": "Its own record lists a doubt. In r²SCAN, the reversed state of the route by the layered hexagonal structure had 1 of its 24 columns turn back.", "r²SCAN+rVV10": 186.7, "PBEsol": 150.8, "LDA": 147.6, "HSE06": 178.6}, {"member": "Si", "note": "No value, as the wurtzite phase had 1 of its 24 columns turn over."}, {"member": "Ge", "note": "No value, as the reversed state had 1 of its 24 columns turn back."}, {"member": "Sn", "note": "Its own record lists a doubt. In r²SCAN, the reversed state of the route by the layered hexagonal structure had 1 of its 24 columns turn back.", "r²SCAN+rVV10": 278.0, "PBEsol": 240.0, "LDA": 239.2, "HSE06": 284.4}], "agreement": {"margin": 2.0, "all methods": {"on_each_member's_sign": {"agree": 3, "disagree": 0}, "on_each_pair's_order": {"agree": 3, "disagree": 0}}, "PBEsol against r²SCAN+rVV10": {"on_each_member's_sign": {"agree": 3, "disagree": 0}, "on_each_pair's_order": {"agree": 3, "disagree": 0}, "mean_difference": -36.9, "mean_absolute_difference_as_percent_of_the_mean_size": 16.9, "mean_absolute_difference_in_changes_between_members_as_percent_of_their_mean_size": 2.3}, "LDA against r²SCAN+rVV10": {"on_each_member's_sign": {"agree": 3, "disagree": 0}, "on_each_pair's_order": {"agree": 3, "disagree": 0}, "mean_difference": -39.6, "mean_absolute_difference_as_percent_of_the_mean_size": 18.1, "mean_absolute_difference_in_changes_between_members_as_percent_of_their_mean_size": 2.3}, "HSE06 against r²SCAN+rVV10": {"on_each_member's_sign": {"agree": 3, "disagree": 0}, "on_each_pair's_order": {"agree": 3, "disagree": 0}, "mean_difference": -3.23, "mean_absolute_difference_as_percent_of_the_mean_size": 3.4, "mean_absolute_difference_in_changes_between_members_as_percent_of_their_mean_size": 15.9}}}, {"quantity": "the barrier on the lowest free path found, in meV per formula unit", "methods_and_checks": ["DFT, from structures that the learned potential PET-MAD proposed. Each semilocal functional has its own relaxations, and any other method is a single point on those of r²SCAN+rVV10. A barrier is its top over the starting state, so it leaves out the larger climb from any lower structure on the way. On a free path the rows of atoms needn't reverse in step, so its barrier depends on the cell's size. The main method is r²SCAN+rVV10. The other methods have only the saddle that is highest in the main one. Barriers have no measured values. The nearest checks against measurements follow, for r²SCAN+rVV10. The steepest slope of a uniform reversal's energy against its polarisation, in stress-free cells, against alloy films' coercive fields: 4.0 times as large on 9 values (mark 50%). This missed our marks. In clamped AlScN it's 6 times. Films switch by nuclei and moving walls. That slope's relative changes, against those of coercive fields: the changes are 39% off; 12 of 14 go the right way. This met our marks."], "members": [{"member": "Ti", "note": "No value, for a reason that its own record gives."}, {"member": "Zr", "note": "Its own record lists a doubt. In PET-MAD the free path passes through a structure 20 meV per formula unit below both polar states. The barrier that is given counts from the start, and the climb out of that structure is larger.", "r²SCAN+rVV10": 15.1, "r²SCAN": 12.9, "PBEsol": 14.4, "LDA": 15.1, "HSE06": 11.6}, {"member": "Hf", "note": "Its own record lists a doubt. In PBEsol and LDA no saddle was found near the free path's top, so it has no value there. In PET-MAD the free path passes through a structure 19 meV per formula unit below both polar states. The barrier that is given counts from the start, and the climb out of that structure is larger.", "r²SCAN+rVV10": 18.5, "r²SCAN": 15.3, "HSE06": 13.7}, {"member": "Si", "note": "No value, as the wurtzite phase had 1 of its 24 columns turn over."}, {"member": "Ge", "note": "No value, for a reason that its own record gives."}, {"member": "Sn", "r²SCAN+rVV10": 40.7, "r²SCAN": 39.2, "PBEsol": 42.5, "LDA": 43.1, "HSE06": 38.7}], "agreement": {"margin": 2.0, "all methods": {"on_each_member's_sign": {"agree": 3, "disagree": 0}, "on_each_pair's_order": {"agree": 3, "disagree": 0}}, "r²SCAN against r²SCAN+rVV10": {"on_each_member's_sign": {"agree": 3, "disagree": 0}, "on_each_pair's_order": {"agree": 3, "disagree": 0}, "mean_difference": -2.3, "mean_absolute_difference_as_percent_of_the_mean_size": 9.3, "mean_absolute_difference_in_changes_between_members_as_percent_of_their_mean_size": 6.6}, "HSE06 against r²SCAN+rVV10": {"on_each_member's_sign": {"agree": 3, "disagree": 0}, "on_each_pair's_order": {"agree": 3, "disagree": 0}, "mean_difference": -3.43, "mean_absolute_difference_as_percent_of_the_mean_size": 13.9, "mean_absolute_difference_in_changes_between_members_as_percent_of_their_mean_size": 10.9}, "PBEsol against r²SCAN+rVV10": {"on_each_member's_sign": {"agree": 2, "disagree": 0}, "on_each_pair's_order": {"agree": 1, "disagree": 0}, "mean_difference": 0.55, "mean_absolute_difference_as_percent_of_the_mean_size": 4.5, "mean_absolute_difference_in_changes_between_members_as_percent_of_their_mean_size": 9.8}, "LDA against r²SCAN+rVV10": {"on_each_member's_sign": {"agree": 2, "disagree": 0}, "on_each_pair's_order": {"agree": 1, "disagree": 0}, "mean_difference": 1.2, "mean_absolute_difference_as_percent_of_the_mean_size": 4.3, "mean_absolute_difference_in_changes_between_members_as_percent_of_their_mean_size": 9.4}}}, {"quantity": "the polarisation that reverses by the layered hexagonal structure, in μC/cm²", "methods_and_checks": ["DFT, from structures that the learned potential PET-MAD proposed. Each semilocal functional has its own relaxations, and any other method is a single point on those of r²SCAN+rVV10. The nearest checks against measurements follow, for r²SCAN+rVV10. The polarisation, against the remanent one of AlScN, AlBN, AlYN, AlGdN, GaScN and ZnMgO films: 7% off on 15 values (mark 10%); the changes are 37% off; 6 of 6 go the right way. This met our marks."], "members": [{"member": "Ti", "note": "No value, as the reversed state had 1 of its 24 columns turn back."}, {"member": "Zr", "note": "Its own record lists a doubt. In r²SCAN, the reversed state of the route by the layered hexagonal structure had 1 of its 24 columns turn back.", "r²SCAN+rVV10": 95.1, "PBEsol": 94.4, "LDA": 94.8}, {"member": "Hf", "note": "Its own record lists a doubt. In r²SCAN, the reversed state of the route by the layered hexagonal structure had 1 of its 24 columns turn back.", "r²SCAN+rVV10": 97.4, "PBEsol": 97.1, "LDA": 98.3}, {"member": "Si", "note": "No value, as the wurtzite phase had 1 of its 24 columns turn over."}, {"member": "Ge", "note": "No value, as the reversed state had 1 of its 24 columns turn back."}, {"member": "Sn", "note": "Its own record lists a doubt. In r²SCAN, the reversed state of the route by the layered hexagonal structure had 1 of its 24 columns turn back.", "r²SCAN+rVV10": 105.9}], "agreement": {"margin": 0.3, "all methods": {"on_each_member's_sign": {"agree": 2, "disagree": 0}, "on_each_pair's_order": {"agree": 1, "disagree": 0}}, "PBEsol against r²SCAN+rVV10": {"on_each_member's_sign": {"agree": 2, "disagree": 0}, "on_each_pair's_order": {"agree": 1, "disagree": 0}, "mean_difference": -0.5, "mean_absolute_difference_as_percent_of_the_mean_size": 0.5, "mean_absolute_difference_in_changes_between_members_as_percent_of_their_mean_size": 17.4}, "LDA against r²SCAN+rVV10": {"on_each_member's_sign": {"agree": 2, "disagree": 0}, "on_each_pair's_order": {"agree": 1, "disagree": 0}, "mean_difference": 0.3, "mean_absolute_difference_as_percent_of_the_mean_size": 0.6, "mean_absolute_difference_in_changes_between_members_as_percent_of_their_mean_size": 52.2}}}]}